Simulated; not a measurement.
{"formula": "C12H10Cl2N2Zn", "space_group": "P-1", "property": "orbital make-up of the electronic states", "method": {"name": "r²SCAN+rVV10, with Löwdin's projections of the states", "program": "our DFT code", "known_error": "In our tests on 61 crystals, our DFT code and VASP agreed within 0.05 eV on a centre and 1 point on a share nine times in ten, but another choice of orbitals often changes a share by 10 to 60% of itself, and typically moves a centre by 0.1 eV, or by 0.3 for an early metal's d and 0.7 for a metal's p."}, "notes": ["Our DFT code projects the states on free atoms' orbitals, made orthogonal by Löwdin's method, and our own script averages over energy, so counts and shares are approximate.", "A shell's centre is the mean energy of the middle 80% of its filled states, over all its element's atoms, and its marks are the means around their 10% and 90% points. Its count includes its share of the bonds, so a formally empty shell has one too.", "What a shell has below the lowest energy that is counted, as in the 2s bands of N, O and F, is left out, so its count can be short.", "In our tests against measurement (in arXiv:1505.05245 and arXiv:2007.11150), r²SCAN put the d states of Zn and Cd 1.6 to 3.2 eV too high.", "Energies are from the valence-band top, and states are counted down to −12 eV, or −17 for Zn 3d. A shell may have gaps between its marks, so its centre is a mean and needn't be a level. Weight in a distant band can pull a mark far out, and the centre too.", "The shares of the highest filled and the lowest empty state are means over any states that are degenerate with them. Those within 0.3 eV can differ, since a flatter band nearby can outweigh that state.", "The rest of the states lies in shells that aren't named, such as most elements' outer s, or in no orbital, as between the atoms. Most metals' empty p shells aren't projected on, so their neighbours' counts and shares take in part of that weight.", "The remaining notes are on the crystal's structure and ground state.", "In a crystal of molecules, the gap in r²SCAN+rVV10 was typically 35 to 45% narrower than by G₀W₀ in our tests."], "values": {"filled_shells": {"N 2p": {"electrons_per_atom": 3.6, "centre_eV": -4.83, "lower_mark_eV": -9.7, "upper_mark_eV": -1.5}, "H 1s": {"electrons_per_atom": 0.7, "centre_eV": -5.71, "lower_mark_eV": -9.6, "upper_mark_eV": -2.9}, "Zn 3d": {"electrons_per_atom": 10.0, "centre_eV": -5.14, "lower_mark_eV": -5.8, "upper_mark_eV": -3.5}, "C 2p": {"electrons_per_atom": 2.8, "centre_eV": -4.78, "lower_mark_eV": -9.4, "upper_mark_eV": -1.1}, "Cl 3p": {"electrons_per_atom": 5.7, "centre_eV": -1.37, "lower_mark_eV": -3.4, "upper_mark_eV": -0.7}}, "shares_within_0.3_eV_of_the_valence_band_top_percent": {"C 2p": 87, "N 2p": 9, "Cl 3p": 3, "the rest": 1}, "shares_within_0.3_eV_of_the_conduction_band_bottom_percent": {"C 2p": 68, "N 2p": 28, "Cl 3p": 1, "the rest": 3}, "shares_of_the_highest_filled_state_percent": {"C 2p": 84, "N 2p": 11, "Cl 3p": 4, "the rest": 1}, "shares_of_the_lowest_empty_state_percent": {"C 2p": 71, "N 2p": 25, "the rest": 4}}, "structure": {"cell": {"a": 7.604, "b": 8.525, "c": 9.755, "alpha": 101.28, "beta": 101.26, "gamma": 98.56}, "sites": [["N", "2i", 0.1842, 0.0759, 0.3016], ["N", "2i", 0.2507, 0.9446, 0.0478], ["H", "2i", 0.1064, 0.5177, 0.3867], ["H", "2i", 0.1227, 0.3501, 0.5748], ["H", "2i", 0.1423, 0.3914, 0.1442], ["H", "2i", 0.1682, 0.067, 0.5083], ["H", "2i", 0.2205, 0.1633, 0.9865], ["H", "2i", 0.2753, 0.0539, 0.8025], ["H", "2i", 0.3297, 0.6582, 1.0133], ["H", "2i", 0.36, 0.8977, 0.5942], ["H", "2i", 0.4146, 0.5031, 0.8016], ["H", "2i", 0.4278, 0.6241, 0.591], ["Zn", "2i", 0.2184, 0.8456, 0.22], ["C", "2i", 0.1262, 0.393, 0.3633], ["C", "2i", 0.1344, 0.3016, 0.4665], ["C", "2i", 0.1477, 0.3239, 0.2278], ["C", "2i", 0.1615, 0.1422, 0.4304], ["C", "2i", 0.1798, 0.1657, 0.2015], ["C", "2i", 0.2187, 0.0907, 0.0665], ["C", "2i", 0.2955, 0.865, 0.9226], ["C", "2i", 0.3032, 0.933, 0.8036], ["C", "2i", 0.3358, 0.71, 0.9209], ["C", "2i", 0.3498, 0.8448, 0.6854], ["C", "2i", 0.383, 0.623, 0.8021], ["C", "2i", 0.3894, 0.6901, 0.6839], ["Cl", "2i", 0.0529, 0.3193, 0.8278], ["Cl", "2i", 0.4446, 0.7498, 0.3299]], "relaxed_in": "r²SCAN+rVV10", "starting_structure": "a measured one from the Crystallography Open Database"}, "ground_state": {"method": "r²SCAN+rVV10", "program": "our DFT code", "energy_above_hull_meV_per_atom": 205, "magnetic_order": "none"}, "run_times": {"this_property": ["Our DFT code, r²SCAN+rVV10 single point with density of states (54 atoms, 36 k-points, 336-point k-mesh for the density of states): 1.9 min on 16 vCPUs (AMD EPYC)."]}}